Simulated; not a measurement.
{"formula": "Rb4LiPa3S8", "space_group": "R-3m", "property": "orbital make-up of the electronic states", "method": {"name": "r²SCAN+rVV10, with Löwdin's projections of the states", "program": "our DFT code", "known_error": "In our tests on 61 crystals, our DFT code and VASP agreed within 0.05 eV on a centre and 1 point on a share nine times in ten, but another choice of orbitals often changes a share by 10 to 60% of itself, and typically moves a centre by 0.1 eV, or by 0.3 for an early metal's d and 0.7 for a metal's p."}, "notes": ["Our DFT code projects the states on free atoms' orbitals, made orthogonal by Löwdin's method, and our own script averages over energy, so counts and shares are approximate.", "A shell's centre is the mean energy of the middle 80% of its filled states, over all its element's atoms, and its marks are the means around their 10% and 90% points. Its count includes its share of the bonds, so a formally empty shell has one too.", "Energies are from the Fermi level, and states are counted down to −12 eV, or −17 for Rb 4p, Pa 6d and S 3p. A shell may have gaps between its marks, so its centre is a mean and needn't be a level. Weight in a distant band can pull a mark far out, and the centre too.", "In reality the 5f states of Pa are much changed by spin–orbit coupling and by correlation, which are left out, so their figures are only a rough guide.", "Densities of states are of both spins, and are converged to about 5%, except beside narrow peaks and in dips. Those at the Fermi level are averaged over about 0.1 eV, so beside a steep edge they take in its tail.", "The empty d shell of Rb isn't projected on, though those of Ca, Sr and Ba are. So the other atoms' figures take in part of that weight, and can read up to about a fifth higher than they would beside one of those three.", "The rest of the states lies in shells that aren't named, such as most elements' outer s, or in no orbital, as between the atoms. Most metals' empty p shells aren't projected on, so their neighbours' counts and shares take in part of that weight.", "The d shell of Pa is wide enough to take in part of the neighbours' states, so its weight in the filled states and at the Fermi level can be too high.", "These states are calculated without spin–orbit coupling, which would split Rb 4p.", "The remaining notes are on the crystal's structure and ground state.", "Few compounds of Pa have been made, so a missing competing phase is likelier than usual.", "A partly filled 5f shell has several states in r²SCAN, and a calculation can end in one that is up to 0.1 eV per atom above the lowest, with another gap and another ranking of the magnetic orders.", "r²SCAN puts the filled 5f levels of protactinium too high and the empty ones too low, which can close a gap, and then makes its magnetic order unreliable.", "r²SCAN+rVV10 can give a metal moments that are too large, or that the real one lacks, and can choose the wrong order."], "caution": "The crystal's structure or ground state is in some doubt; see the notes after the results.", "values": {"filled_shells": {"Rb 4p": {"electrons_per_atom": 6.0, "centre_eV": -12.59, "lower_mark_eV": -13.3, "upper_mark_eV": -12.2}, "Pa 6d": {"electrons_per_atom": 2.5, "centre_eV": null, "lower_mark_eV": null, "upper_mark_eV": -2.1}, "Pa 5f": {"electrons_per_atom": 1.8, "centre_eV": -1.4, "lower_mark_eV": -3.8, "upper_mark_eV": -0.1}, "S 3p": {"electrons_per_atom": 4.7, "centre_eV": -3.81, "lower_mark_eV": -5.0, "upper_mark_eV": -2.9}}, "states_at_the_fermi_level_per_eV_per_atom": 0.39, "mean_states_per_eV_per_atom_in_ranges_from_the_fermi_level": {"−1.5 to 0 eV": 0.17, "−0.3 to 0 eV": 0.54, "0 to 0.3 eV": 0.33, "0 to 1.5 eV": 1.3}, "shares_at_the_fermi_level_percent": {"Pa 5f": 61, "Pa 6d": 26, "S 3p": 6, "the rest": 7}, "states_at_the_fermi_level_per_eV_per_atom_of_its_element": {"Pa 6d": 0.55, "Pa 5f": 1.28, "S 3p": 0.047}}, "structure": {"cell": {"a": 8.117, "c": 22.948}, "sites": [["Rb", "3a", 0, 0, 0], ["Rb", "9e", 0.5, 0, 0], ["Li", "3b", 0, 0, 0.5], ["Pa", "9d", 0.5, 0, 0.5], ["S", "6c", 0, 0, 0.2323], ["S", "18h", 0.1624, 0.8376, 0.1017]], "relaxed_in": "r²SCAN+rVV10", "starting_structure": "a calculated one from the Alexandria database"}, "ground_state": {"method": "r²SCAN+rVV10", "program": "our DFT code", "energy_above_hull_meV_per_atom": 46, "magnetic_order": "ferromagnetic", "kind_of_order_is_decided_in_this_method": false}, "notes_on_the_results": {"notes": ["Part of Pa 6d lies far down, among the s bands, which pull its lower mark down to −13.7 eV, and can pull its centre too, which comes out at −5.55 eV, so neither is given as a value.", "Within 1.5 eV of the Fermi level the density of states, per eV and atom and averaged over about 0.1 eV, is highest (2.67) at +1.20 eV. Unaveraged, it is under 0.002, as in a gap or a very light band, from about −2.55 to −0.40 eV.", "The remaining notes are on the crystal's structure and ground state.", "The ground state's moments on protactinium are the spins alone, without the orbital moments that spin–orbit coupling brings. The real moments on protactinium, and their order, may be quite different, or they may vanish.", "The magnetic order is undecided, since the lowest states are too close to rank with confidence.", "Spin–orbit coupling takes the ground state's density of states at the Fermi level from 0.39 to 0.69 per eV per atom. So large a change may come from a sharp peak, and is then unreliable."]}, "run_times": {"this_property": ["Our DFT code, r²SCAN+rVV10 single point with density of states (16 atoms, 6×6×6 k-mesh, 10×10×10 k-mesh for the density of states, spin-polarised): 2.6 min on 16 vCPUs (Intel Xeon)."]}}